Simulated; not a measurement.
{"material": "amorphous SiO₂/largely crystalline HfO₂ with an oxide layer of 75% Bi and 25% La", "family": "dipole layers between amorphous silica and largely crystalline hafnia", "design": {"dopant": "La", "codopant": "Bi", "share": 75}, "added_cations_1e14_per_cm2": {"Bi": 5.44, "La": 1.81}, "method": "Learned potentials made this structure. NEP89 quenched the two films, and PET-MAD relaxed them, and then, with every mass set to 25 u, melted the middle of the stack at 5000 K, held it at 3200 K for 4.5 ps, cooled it to 1400 K in 9 ps and then to 100 K, and relaxed it. r²SCAN at 500 eV (PAW, Γ point, dipole correction) then relaxed it for up to 12 steps, towards 0.12 eV/Å. Atoms tagged 0 stayed where the potentials put them, and those tagged 2 moved as one body. The undoped stacks' and crystalline oxides' values were calculated beforehand in the DFT code, with the same PAW files. A threshold shift is the vacuum step of a blank, which is the same stack with a layer of HfO₂, less this stack's.", "check_against_measurements": "This method missed its check: for six elements, differences between mean shifts were 0.32 V off, where 0.25 was allowed and predicting no change gives 0.44. That supports a large change's direction, and not its size. The other quantities are unchecked. No measured shift was compared for Bi.", "limits": "There is no silicon channel, gate metal or fixed charge, and the layer was put at the interface by hand. The potentials have no explicit long-range electrostatics. PET-MAD's energies favour large dipoles more than r²SCAN's do, so it probably exaggerates differences between layers. The slab's free faces can set its gap. The melt's height is fixed by an assumed volume for each oxide, which the added thickness mostly repeats.", "note": "This is one small glass. Its step scatters from glass to glass by 0.6 to 1.2 V, depending on the layer, so only the mean of many is a prediction. A state's shares are as the DFT code divides it among the atoms, and another division would give other shares.", "zero_of_the_shifts": "The blank only adds HfO₂ to HfO₂, which should shift nothing, yet its vacuum step lies 0.26 ± 0.05 V from that of the stack with no layer, for an unknown cause. So the zero of these shifts is unsure by about that much, and those from the blank were mostly more negative than the measured ones.", "threshold_shift_of_all_cells_V": {"mean": -0.705, "standard_error": 0.06, "cells": 126, "mean_from_the_stack_with_no_layer": -0.448}, "r2SCAN": {"vacuum_step_hafnia_less_silica_eV": -0.706, "slab_gap_eV": 3.263, "highest_filled_state_shares": {"Si": 0.0, "O": 0.83, "Hf": 0.03, "Bi": 0.13, "La": 0.02}, "lowest_empty_state_shares": {"Si": 0.03, "O": 0.43, "Hf": 0.04, "Bi": 0.48, "La": 0.03}, "threshold_shift_V": -1.315, "largest_force_left_eV_per_angstrom": 0.112, "dopants": {"Bi": {"effective_coordination_number": 3.81, "oxygen_bond_angstrom": 2.223, "share_of_its_oxygens_on_Si": 0.2, "share_of_its_oxygens_on_Hf": 0.76}, "La": {"effective_coordination_number": 5.86, "oxygen_bond_angstrom": 2.48, "share_of_its_oxygens_on_Si": 0.55, "share_of_its_oxygens_on_Hf": 0.45}}, "Si_O_Si_bridges": 43, "oxygens_on_one_Si": 10, "O_O_bonds": 0}, "structure_from_the_learned_potentials": {"cell_angstrom": [10.5, 10.5, 30.0], "elements": "Si O O Si O O Si O O O O O O O O O O O Si Si O Si O O O O Si Si O O Si O O Si Si O Si O Si Si O O O O Si Si O O O O O O O Si Si O O O Si Si Si O O Si O O O Si O O O Si O Hf Hf O Hf O O O Hf O O Hf O O O O O O Hf Hf Hf O O O O Hf O Hf Hf O O Hf Hf O O Hf O Hf Hf O Hf O Hf O Hf O O O O O Hf O O Hf O O O Hf O O O O O O O O O O O Hf O Hf O Bi Bi La O O O O Bi O O O Bi O O Bi O La Bi O", "tags": "11011001011100100110111101100100010001010000011110010010001101101000101011122212211221222112121122221112122112222112111122112212112121122122111211111111111111111111", "positions_angstrom": [[5.288, 9.686, 11.134], [3.565, 6.802, 9.876], [6.627, 9.704, 5.582], [0.631, 0.879, 11.047], [8.395, 5.752, 15.413], [6.718, 4.893, 7.776], [4.509, 2.993, 8.489], [5.88, 2.921, 9.345], [7.6, 8.615, 7.874], [8.483, 2.572, 15.586], [5.314, 5.712, 11.486], [6.655, 9.663, 10.251], [5.556, 5.339, 5.439], [1.045, 4.351, 6.1], [4.058, 9.886, 10.086], [8.348, 3.036, 8.44], [1.243, 9.675, 5.713], [7.494, 4.637, 10.394], [1.255, 7.222, 12.117], [0.204, 8.68, 6.49], [4.979, 8.225, 11.789], [1.128, 10.057, 13.645], [1.442, 3.577, 13.238], [0.835, 7.503, 10.552], [4.457, 6.346, 7.559], [1.802, 1.995, 10.722], [4.168, 6.869, 11.374], [7.862, 9.688, 6.659], [9.864, 2.401, 6.402], [9.422, 3.794, 13.206], [4.021, 10.445, 8.599], [7.293, 3.114, 5.991], [2.915, 6.08, 5.466], [0.619, 2.948, 10.003], [3.371, 5.82, 8.621], [4.822, 3.277, 6.91], [7.117, 3.914, 9.02], [0.94, 9.998, 10.337], [1.555, 5.878, 6.355], [6.919, 5.97, 11.131], [3.652, 4.265, 9.039], [3.831, 10.454, 5.478], [1.917, 5.953, 7.937], [3.85, 1.557, 8.688], [6.113, 4.17, 6.437], [0.262, 4.404, 12.518], [7.034, 7.126, 10.0], [1.006, 8.555, 13.038], [5.302, 0.325, 12.251], [1.891, 1.73, 6.331], [5.171, 9.845, 7.617], [0.365, 6.034, 12.727], [8.015, 0.734, 7.148], [0.844, 2.901, 6.836], [9.648, 5.86, 16.508], [9.223, 9.119, 5.981], [2.683, 10.059, 7.763], [0.941, 3.118, 8.449], [0.172, 8.73, 9.702], [7.588, 8.558, 9.505], [2.395, 0.167, 6.276], [2.835, 6.814, 12.293], [7.752, 6.164, 12.469], [8.362, 2.306, 6.969], [9.973, 1.781, 10.332], [4.749, 7.971, 5.56], [0.517, 7.113, 6.098], [4.431, 6.442, 5.944], [9.096, 8.769, 10.056], [0.293, 8.938, 8.097], [0.349, 4.275, 10.852], [5.069, 9.499, 6.018], [3.907, 2.481, 18.326], [6.936, 1.708, 20.427], [6.746, 9.981, 17.227], [3.708, 9.084, 22.742], [4.825, 7.335, 23.03], [6.19, 0.332, 24.503], [5.201, 7.451, 20.903], [3.706, 5.589, 22.742], [4.823, 0.334, 23.028], [3.647, 5.676, 19.66], [6.653, 1.463, 18.271], [7.489, 9.078, 24.131], [3.708, 2.086, 22.74], [0.72, 5.575, 19.018], [8.958, 5.581, 22.742], [6.234, 2.078, 22.544], [8.633, 0.328, 24.553], [5.88, 6.244, 18.469], [0.069, 9.205, 16.796], [2.24, 9.082, 24.135], [1.806, 5.767, 20.608], [3.384, 3.836, 24.554], [2.108, 0.712, 20.09], [4.979, 3.65, 20.903], [8.633, 3.826, 24.552], [4.823, 3.837, 23.028], [8.638, 7.33, 24.559], [7.485, 2.077, 24.129], [4.536, 2.286, 16.394], [2.682, 2.65, 15.878], [0.468, 2.59, 18.19], [2.237, 2.084, 24.13], [5.9, 5.437, 20.302], [0.941, 3.835, 24.504], [8.96, 9.078, 22.741], [1.116, 9.441, 20.399], [2.167, 9.252, 16.744], [10.077, 7.33, 23.034], [10.073, 3.829, 23.029], [0.988, 9.073, 22.551], [7.488, 5.579, 24.131], [10.274, 0.326, 21.008], [6.933, 8.67, 20.635], [3.389, 7.337, 24.561], [0.321, 2.169, 20.209], [3.82, 6.848, 16.608], [0.19, 9.183, 18.738], [7.648, 0.005, 20.817], [6.236, 9.076, 22.547], [6.196, 7.33, 24.504], [3.61, 2.137, 20.209], [8.889, 5.639, 17.936], [6.191, 3.833, 24.502], [2.237, 5.585, 24.134], [6.22, 9.081, 18.864], [0.984, 2.078, 22.546], [7.7, 6.851, 20.468], [5.599, 6.089, 16.505], [6.236, 5.58, 22.546], [10.343, 7.08, 20.938], [0.986, 5.578, 22.548], [10.083, 3.995, 20.93], [2.094, 3.533, 20.356], [3.384, 0.336, 24.553], [8.957, 2.077, 22.738], [6.004, 6.091, 14.487], [0.946, 7.329, 24.509], [0.942, 0.334, 24.504], [6.34, 8.169, 16.193], [9.235, 5.622, 19.947], [7.459, 4.221, 19.933], [10.074, 0.329, 23.029], [4.97, 0.205, 16.35], [3.986, 7.668, 18.96], [3.821, 1.727, 12.895], [7.237, 3.854, 14.181], [2.704, 0.005, 13.794], [2.339, 7.78, 20.435], [8.653, 9.945, 16.823], [10.244, 7.345, 16.287], [8.213, 3.009, 17.787], [5.692, 4.019, 16.417], [8.852, 2.0, 19.619], [0.426, 0.648, 12.631], [3.76, 8.948, 15.527], [0.219, 4.658, 16.226], [5.008, 0.748, 20.81], [7.585, 7.404, 14.281], [0.324, 10.318, 15.006], [0.275, 2.53, 14.946], [1.896, 4.074, 17.709], [5.171, 2.332, 14.336]]}, "structure_after_r2SCAN": {"cell_angstrom": [10.5, 10.5, 30.0], "elements": "Si O O Si O O Si O O O O O O O O O O O Si Si O Si O O O O Si Si O O Si O O Si Si O Si O Si Si O O O O Si Si O O O O O O O Si Si O O O Si Si Si O O Si O O O Si O O O Si O Hf Hf O Hf O O O Hf O O Hf O O O O O O Hf Hf Hf O O O O Hf O Hf Hf O O Hf Hf O O Hf O Hf Hf O Hf O Hf O Hf O O O O O Hf O O Hf O O O Hf O O O O O O O O O O O Hf O Hf O Bi Bi La O O O O Bi O O O Bi O O Bi O La Bi O", "tags": "11011001011100100110111101100100010001010000011110010010001101101000101011122212211221222112121122221112122112222112111122112212112121122122111211111111111111111111", "positions_angstrom": [[5.312, 9.709, 11.115], [3.598, 6.794, 9.877], [6.627, 9.704, 5.582], [0.664, 0.941, 11.059], [8.597, 5.751, 15.361], [6.718, 4.893, 7.776], [4.509, 2.993, 8.489], [5.88, 2.925, 9.341], [7.6, 8.615, 7.874], [8.636, 2.571, 15.554], [5.363, 5.732, 11.494], [6.684, 9.678, 10.235], [5.556, 5.339, 5.439], [1.045, 4.351, 6.1], [4.068, 9.866, 10.072], [8.348, 3.036, 8.44], [1.243, 9.675, 5.713], [7.51, 4.638, 10.385], [1.328, 7.28, 12.125], [0.204, 8.68, 6.49], [5.023, 8.249, 11.777], [1.271, 10.117, 13.642], [1.586, 3.67, 13.207], [0.908, 7.569, 10.56], [4.457, 6.346, 7.559], [1.856, 2.023, 10.697], [4.22, 6.887, 11.369], [7.862, 9.688, 6.659], [9.864, 2.401, 6.402], [9.556, 3.808, 13.15], [4.021, 10.445, 8.599], [7.293, 3.114, 5.991], [2.915, 6.08, 5.466], [0.679, 3.006, 10.02], [3.371, 5.82, 8.621], [4.822, 3.277, 6.91], [7.117, 3.914, 9.02], [0.89, 10.071, 10.304], [1.555, 5.878, 6.355], [6.961, 5.987, 11.115], [3.652, 4.265, 9.039], [3.831, 10.454, 5.478], [1.917, 5.953, 7.937], [3.85, 1.557, 8.688], [6.113, 4.17, 6.437], [0.383, 4.473, 12.501], [7.02, 7.122, 9.958], [1.109, 8.621, 13.035], [5.336, 0.385, 12.183], [1.891, 1.73, 6.331], [5.171, 9.845, 7.617], [0.424, 6.104, 12.736], [8.015, 0.734, 7.148], [0.844, 2.901, 6.836], [9.82, 5.873, 16.477], [9.223, 9.119, 5.981], [2.683, 10.059, 7.763], [0.941, 3.118, 8.449], [0.182, 8.756, 9.709], [7.596, 8.552, 9.501], [2.395, 0.167, 6.276], [2.896, 6.837, 12.3], [7.857, 6.21, 12.401], [8.362, 2.306, 6.969], [10.004, 1.89, 10.412], [4.749, 7.971, 5.56], [0.517, 7.113, 6.098], [4.431, 6.442, 5.944], [9.105, 8.736, 10.061], [0.293, 8.938, 8.097], [0.482, 4.366, 10.832], [5.069, 9.499, 6.018], [4.109, 2.491, 18.281], [7.126, 1.715, 20.398], [6.927, 9.968, 17.172], [3.889, 9.093, 22.701], [5.006, 7.345, 22.99], [6.371, 0.342, 24.462], [5.366, 7.475, 20.854], [3.888, 5.599, 22.701], [5.004, 0.344, 22.987], [3.804, 5.691, 19.621], [6.828, 1.442, 18.205], [7.67, 9.088, 24.09], [3.889, 2.096, 22.699], [0.892, 5.562, 18.961], [9.139, 5.591, 22.701], [6.416, 2.088, 22.503], [8.814, 0.338, 24.512], [6.034, 6.24, 18.426], [0.269, 9.21, 16.754], [2.421, 9.092, 24.094], [1.956, 5.781, 20.568], [3.565, 3.846, 24.513], [2.302, 0.733, 20.046], [5.146, 3.667, 20.862], [8.814, 3.836, 24.511], [5.004, 3.847, 22.987], [8.819, 7.34, 24.518], [7.666, 2.087, 24.088], [4.713, 2.259, 16.348], [2.882, 2.614, 15.805], [0.689, 2.586, 18.135], [2.418, 2.094, 24.089], [6.056, 5.45, 20.269], [1.122, 3.844, 24.463], [9.141, 9.088, 22.701], [1.319, 9.48, 20.36], [2.357, 9.207, 16.64], [10.258, 7.34, 22.993], [10.254, 3.839, 22.988], [1.17, 9.083, 22.51], [7.669, 5.589, 24.09], [10.461, 0.345, 20.959], [7.101, 8.688, 20.591], [3.57, 7.346, 24.52], [0.492, 2.186, 20.138], [4.004, 6.85, 16.54], [0.422, 9.24, 18.682], [7.828, 0.018, 20.793], [6.417, 9.086, 22.506], [6.377, 7.34, 24.464], [3.79, 2.156, 20.159], [9.044, 5.668, 17.895], [6.372, 3.843, 24.462], [2.418, 5.595, 24.093], [6.406, 9.085, 18.811], [1.166, 2.088, 22.505], [7.873, 6.875, 20.418], [5.773, 6.073, 16.462], [6.417, 5.59, 22.505], [10.524, 7.058, 20.888], [1.167, 5.588, 22.508], [10.266, 4.007, 20.887], [2.268, 3.543, 20.29], [3.565, 0.346, 24.512], [9.138, 2.087, 22.698], [6.193, 6.067, 14.46], [1.127, 7.339, 24.468], [1.123, 0.344, 24.463], [6.521, 8.15, 16.136], [9.393, 5.622, 19.904], [7.624, 4.246, 19.92], [10.255, 0.338, 22.988], [5.149, 0.174, 16.275], [4.158, 7.668, 18.912], [3.918, 1.807, 12.909], [7.391, 3.848, 14.128], [2.844, 0.048, 13.744], [2.504, 7.795, 20.393], [8.829, 9.906, 16.772], [10.422, 7.358, 16.261], [8.296, 3.035, 17.722], [5.885, 4.0, 16.383], [9.022, 2.029, 19.536], [0.53, 0.703, 12.648], [3.952, 8.905, 15.441], [0.394, 4.676, 16.204], [5.194, 0.768, 20.752], [7.774, 7.403, 14.258], [0.49, 10.397, 15.012], [0.437, 2.56, 14.919], [2.072, 4.101, 17.679], [5.36, 2.325, 14.297]]}, "run_times": ["melt and quench of 2 cells with the learned potential PET-MAD, 64 runs (164 atoms): 2,636 to 8,797 s each on 4 vCPUs (AMD EPYC, Intel Xeon).", "r²SCAN relaxation, 127 runs (164 atoms): 116 to 1,249 s each on 16 vCPUs (AMD EPYC, Intel Xeon).", "HSE06 single point, 4 runs (164 atoms): 659 to 1,110 s each on 16 vCPUs (Intel Xeon)."]}